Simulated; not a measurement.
{"formula": "CaNiGe2", "space_group": "Cmcm", "property": "electron–phonon coupling and superconductivity", "method": {"name": "Harmonic phonons and their coupling to the electrons by linear response in r²SCAN, without spin–orbit coupling, and then the isotropic Eliashberg equations, with an assumed μ* of 0.13, the conventional value (arXiv:cond-mat/9604124), which we take at the phonons' root mean square energy", "program": "dft", "known_error": "In our tests on 39 superconductors it gave 0.3 to 5.5 times the measured transition temperature, and typically 1.3 times, on 20 its λ was typically 1.5 times the value inferred from experiment, and a few metals that hardly superconduct, or don't, got transitions of up to 12 K."}, "notes": ["The mesh of phonons stands for a supercell 12 Å wide. The electrons' smearing of 0.4 eV, with which the phonons were calculated, can hide a weak charge-density wave. For the sums over the Fermi surface, the phonons and their coupling were interpolated onto a much denser mesh.", "In our test, V and two compounds of Ni got three to five times their measured transitions, and other crystals that are rich in V, Cr or Ni may too.", "Our own script gets the gap at 0 K, which is Δ and not 2Δ, from the isotropic transition by Mitrović's fit, the coherence length from that gap, and the penetration depth from λ and the plasma energy, as means over directions for a crystal without defects."], "caution": "Some of these results are doubtful; see the notes after them.", "structure": {"cell": {"a": 4.211, "b": 17.066, "c": 4.054}, "sites": [["Ca", "4c", 0, 0.1083, 0.25], ["Ni", "4c", 0, 0.3211, 0.25], ["Ge", "4c", 0, 0.457, 0.25], ["Ge", "4c", 0, 0.7505, 0.25]], "relaxed_in": "r²SCAN", "starting_structure": "a calculated one from the Materials Project"}, "values": {"electron_phonon_coupling_lambda": 0.43, "lambda_by_the_element_that_moves": {"Ca": 0.08, "Ni": 0.1, "Ge": 0.26}, "three_lowest_branches_share_of_lambda_percent": 35, "most_strongly_coupled_share_of_the_zone_that_gives_half_of_lambda_percent": 46, "superconducting_temperature_K": 0.44, "superconducting_temperature_at_other_mu_star_K": {"0.10": 0.92, "0.16": 0.17}, "superconducting_temperature_anisotropic_K": 0.64, "superconducting_temperature_by_mcmillans_formula_K": 0.52, "superconducting_temperature_by_allen_and_dynes_formula_K": 0.52, "superconducting_gap_meV": 0.068, "london_penetration_depth_nm": 48, "coherence_length_nm": 1400, "sommerfeld_coefficient_with_phonon_enhancement_mJ_per_K2_per_mol_of_formula_units": 5.7, "states_of_both_spins_at_fermi_level_per_eV_per_atom": 0.42, "plasma_energy_eV": 4.9, "root_mean_square_fermi_speed_1e6_m_per_s": 0.63, "coupling_weighted_logarithmic_mean_phonon_energy_meV": 14, "coupling_weighted_root_mean_square_phonon_energy_meV": 17, "lambda_times_mean_square_phonon_energy_meV2": 130, "phonon_energy_below_which_half_of_lambda_lies_meV": 13, "highest_phonon_energy_meV": 34}, "ground_state": {"method": "r²SCAN", "program": "dft", "energy_above_hull_meV_per_atom": 0, "magnetic_order": "none"}, "notes_on_the_results": {"notes": ["The anisotropic transition temperature is from equations that let the gap vary over the Fermi surface, and follow the density of states away from the Fermi level. At a quarter of that temperature, the middle 90% of the states at the Fermi level have gaps of 0.034 to 0.121 meV, a spread of 98% of their mean. With a transition under 1 K, that spread is unsure, and isn't among the values.", "With an eighth of the points on the mesh for the Fermi surface, λ comes out within 1%, and the transition within 0.1 K. The full mesh's density of states is within 3% of the converged one. The phonons' own mesh wasn't refined. The phonons were calculated directly at none of the wavevectors that would double the primitive cell, so an instability there could be missed.", "A run warned that the anisotropic equations gave gaps of both signs. An assumed μ* can then stand for too little repulsion, so their transition temperature may be too high.", "The remaining notes are on the crystal's structure and ground state.", "Learned potentials relaxed some other structures of this formula and put them higher, and DFT didn't calculate them, so one may still be lower."]}, "run_times": {"this_property": ["r²SCAN single point, 2 runs (8 atoms): 7 s (64 k-points) and 30 s (576 k-points) on 4 vCPUs (Intel Xeon).", "r²SCAN relaxation (8 atoms, 270 k-points, 4 steps): 12 s on 4 vCPUs (Intel Xeon 6975P-C).", "r²SCAN DFPT electron–phonon coupling with its ground state, Boltzmann resistivity and Eliashberg equations (8 atoms, 405 k-points, 15-point q-mesh, 7,680-point fine k- and q-mesh): 18 min on 60 vCPUs (Intel Xeon).", "Together these used 18 vCPU-hours."]}}